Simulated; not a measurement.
{"formula": "Sb2Se3", "space_group": "R-3c", "property": "dielectric response", "method": {"name": "r²SCAN perturbation theory for the field, and r²SCAN+rVV10 finite displacements for the vibrations, at 0 K", "program": "dft", "known_error": "In our tests against measurements, in r²SCAN, electronic permittivities of main-group and closed-shell compounds were typically 4% too high (65 crystals)."}, "notes": ["The indices and the reflectance, at normal incidence, hold well below the gap and above the vibrations, and the polarisability is by Clausius and Mossotti's relation. A single permittivity is a mean over directions, and the single index and the reflectance follow from the mean electronic permittivity. The principal indices are listed lowest first, and the birefringence is their spread.", "Tensors have x along a and y in the plane of a and b, and a Born tensor is that of the atom at its site's listed position, with a row for each direction of the field.", "The listed frequencies are harmonic, at Γ and transverse, with each degenerate set given once, and a negative one is imaginary. Stability away from Γ wasn't calculated.", "The remaining notes are on the crystal's structure and ground state.", "The ground state's two gaps alone don't show whether spin–orbit coupling has inverted the bands."], "caution": "Some of these results are doubtful; see the notes after them.", "values": {"static_permittivity": null, "electronic_permittivity": 20.3, "ionic_permittivity": null, "refractive_index": 4.51, "principal_refractive_indices": [4.421, 4.547, 4.547], "birefringence": 0.127, "reflectance_below_the_gap": 0.405, "electronic_polarisability_Å3_per_formula_unit": 30.8, "static_permittivity_tensor": null, "electronic_permittivity_tensor": [[20.7, 0, 0], [0, 20.7, 0], [0, 0, 19.5]], "born_charges_e": [{"site": "Sb", "mean": 6.31, "tensor": [[5.97, 2.3, 0], [-2.3, 5.97, 0], [0, 0, 6.98]]}, {"site": "Se", "mean": -4.21, "tensor": [[-6.22, 0, 0], [0, -1.75, 2.41], [0, 2.14, -4.65]]}], "infrared_active_frequencies_cm-1": [-31, 22, 70, 88, 127, 153], "permittivity_that_each_adds": null, "other_optical_frequencies_cm-1": [5, 22, 61, 81, 86, 104, 129, 130, 145, 166, 172, 195], "highest_polar_longitudinal_frequency_cm-1": 182}, "measured": ["Measured on Sb2Se3 (Pnma): electronic permittivity 13.7 (in the basal plane).", "Measured on Sb2Se3 (Sb2S3 type, Pnma): electronic permittivity 13.7 (single crystal, in the basal plane, 300 K, infrared reflectivity).", "Measured on Sb2Se3 (Sb2S3 type, Pnma): electronic permittivity 15.1 (single crystal, along c, 300 K, infrared reflectivity).", "Measured on Sb2Se3 (Pnma): highest zone-centre phonon 213 cm⁻¹ (at 300 K, by Raman spectroscopy, on a single crystal).", "Measured on Sb2Se3 (orthorhombic Pbnm, Pnma): highest zone-centre phonon 213.3 cm⁻¹ (single crystal, Raman spectroscopy).", "Measured on Sb2Se3 (amorphous): refractive index 3.285 (at 1550 nm, ellipsometry).", "Measured on Sb2Se3 (Pnma): refractive index 4.05 (at 1550 nm, crystalline state, ellipsometry).", "Measured on Sb2Se3 (Pnma): refractive index 5.132 (at 633 nm, crystalline state, ellipsometry)."], "structure": {"cell": {"a": 7.324, "c": 19.223}, "sites": [["Sb", "12c", 0, 0, 0.1577], ["Se", "18e", 0.2922, 0, 0.25]], "relaxed_in": "r²SCAN+rVV10", "starting_structure": "a calculated one from the Alexandria database"}, "ground_state": {"method": "r²SCAN+rVV10", "program": "dft", "energy_above_hull_meV_per_atom": 115, "magnetic_order": "none"}, "notes_on_the_results": {"notes": ["The least direct gap is only 0.40 eV in r²SCAN+rVV10, whose gaps are usually too narrow, so the electronic permittivity and the figures that grow with it may be too large. In our tests r²SCAN's ε∞ was 7% above measurement in GaAs, but 29% in Cu₂O, whose band edge has d states.", "The static permittivity is too unsure to count as a result. A vibration at Γ is imaginary, at 31i cm⁻¹, so in r²SCAN+rVV10 the crystal would distort, unless zero-point motion or heat holds it. The ions' response holds only at a minimum. Moving the atoms along the vibration at 31i cm⁻¹ would lower the space group to Cc or C2, or further, depending on how its components are combined. From the electrons and the real vibrations alone, the static permittivity would be 40.7 in the plane of a and b and 980 along c, with a mean of 354. That leaves out a polar vibration that came out imaginary or at zero, so a real crystal's value may be far higher for a field along that vibration's dipole.", "The lowest optical vibration's kinetic energy is 79% Sb and 21% Se, and the highest one's 57% Se and 43% Sb.", "Spin–orbit coupling may invert the bands, and these values, which leave it out, could then be far off.", "With so narrow a gap the electronic permittivity can be far off.", "The structure's symmetry forbids piezoelectricity.", "The remaining notes are on the crystal's structure and ground state.", "The crystal lies 115 meV per atom above another structure of this formula, a measured one (COD 1537807) in space group Pnma, whose strongest bonds, judged by their lengths, form chains.", "In r²SCAN+rVV10, a gap as narrow as this crystal's is often half the real one, or less."]}, "run_times": {"this_property": ["r²SCAN+rVV10 finite-difference Γ-point phonons with their ground state, 2 runs (10 atoms): 32 s (5×5×5 k-mesh) and 1.8 min (8×8×8 k-mesh) on 16 vCPUs (AMD EPYC).", "r²SCAN DFPT permittivity and Born charges with their ground state (10 atoms, 5×5×5 k-mesh, further k-points of its own for the field's response): 2.0 min on 16 vCPUs (Intel Xeon).", "Together these used 69 vCPU-minutes."]}}